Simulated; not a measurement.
{"formula": "Cs4CdU3O12", "space_group": "Im-3m", "property": "relaxed structure and formation energy", "method": {"name": "r²SCAN", "program": "dft", "known_error": "On compounds of Pa to Cm in our tests, with or without rVV10, it missed over 50 measured formation enthalpies by 0.07 to 0.08 eV per atom and 147 volumes by 2.2% on average. Its competing phases and elements may have used any of our builds. Put on one zero, their energies agreed within 0.13 meV per atom in nine of ten, but about one magnetic run in fifty ended in another state."}, "notes": ["A learned potential took the relaxation's first steps, and DFT finished it. No distortion of lower symmetry was looked for, except any that an order of spins or orbitals brings, so the crystal may be unstable against one.", "The values with spin–orbit coupling rest on a further run, with no atom moved. All the others leave it out. With Pa to Cm we haven't tested the coupling's effect on the formation energy against measurement, and it can differ much between functionals and between programs.", "The hull is built from a list of measured and predicted phases of these elements, in the same method. Most of those were relaxed by a learned potential and then loosely by DFT, which in a few left the potential's cell as it was.", "In our tests the cohesive energies of Th to Cm missed by up to 1 eV per atom.", "A label such as O1 counts that element's sites, in the structure's order.", "The formation energy is relative to bcc Cs, hcp Cd, α-U and O₂ molecules.", "Our list of phases has no other structure of this formula, so none was compared.", "Uranium has no stable isotope, so this crystal is radioactive.", "Where empty 5f levels set the gap, that in r²SCAN can be far narrower than a hybrid functional's, and we haven't tested it against measurement.", "With spin–orbit coupling a gap in r²SCAN is usually too narrow, so it needn't be nearer the real one than the gap without."], "caution": "Some of these results are doubtful; see the notes after them.", "structure": {"cell": {"a": 8.788}, "sites": [["Cs", "8c", 0.25, 0.25, 0.25], ["Cd", "2a", 0, 0, 0], ["U", "6b", 0, 0.5, 0.5], ["O", "12d", 0.25, 0, 0.5], ["O", "12e", 0.2776, 0, 0]], "relaxed_in": "r²SCAN", "before_relaxation": {"source": "a calculated one from the Alexandria database", "space_group": "Im-3m", "cell": {"a": 8.865}, "sites": [["Cs", "8c", 0.25, 0.25, 0.25], ["Cd", "2a", 0, 0, 0], ["U", "6b", 0, 0.5, 0.5], ["O", "12d", 0.25, 0, 0.5], ["O", "12e", 0.2779, 0, 0]]}}, "values": {"formation_energy_eV_per_atom": -2.76, "energy_above_hull_meV_per_atom": 30, "cohesive_energy_eV_per_atom": 5.47, "band_gap_eV": 2.1, "density_g_per_cm3": 7.59, "volume_Å3_per_atom": 16.97, "magnetic_order": "none", "formation_energy_with_spin_orbit_eV_per_atom": -2.792, "band_gap_with_spin_orbit_eV": 1.59, "dimensions_of_bonding": 3, "is_polar": false, "nearest_neighbours_Å": {"U–O": 1.95, "Cd–O": 2.44, "Cs–O": 3.11}, "neighbours": {"Cs": "12 O (6 at 3.11 and 6 at 3.12 Å) [CsO₁₂ cuboctahedron]", "Cd": "6 O at 2.44 Å [CdO₆ octahedron]", "U": "6 O (2 at 1.95 and 4 at 2.20 Å, the nearest two 180° apart) [UO₆ octahedron, uneven bonds]", "O1": "2 U at 2.20 Å (180° apart) and 4 Cs at 3.11 Å", "O2": "1 U at 1.95 Å, 1 Cd at 2.44 Å and 4 Cs at 3.12 Å"}, "shortest_distances_of_other_pairs_Å": {"Cs–Cd": 3.81, "Cs–U": 3.81}, "lowest_mixture_of_other_formulas": [{"formula": "Cs2U2O7", "space_group": "Imma", "share_of_atoms": 0.55, "formation_energy_eV_per_atom": -3.038, "structure_is_by_analogy": true}, {"formula": "Cs2UO4", "space_group": "I4/mmm", "share_of_atoms": 0.35, "formation_energy_eV_per_atom": -2.839, "structure_is_from": "the Materials Project"}, {"formula": "CdO", "space_group": "Fm-3m", "share_of_atoms": 0.1, "formation_energy_eV_per_atom": -1.257, "structure_is_from": "the Materials Project"}], "energy_above_that_mixture_meV_per_atom": 30}, "notes_on_the_results": {"notes": ["Through its 6 O, Cd shares corners with 6 U. Through its 6 O, U shares corners with 2 Cd and 4 U (U–O–U 180°). That count leaves out Cs.", "No moments survive from a start with parallel spins.", "Whether the band gap is direct is left open, since the calculated cell is nearly 4 copies of a smaller one, whose bands it folds together."]}, "run_times": {"relaxation_and_ground_state": ["The learned potential PET-OMat, first guess at the structure, which DFT may not use (20 atoms): 10 s on 4 vCPUs (AMD EPYC).", "r²SCAN single point, 3 runs (20 atoms): from 12 s (3×3×3 k-mesh) to 20 s (3×3×3 k-mesh, spin-polarised) on 4 vCPUs (Intel Xeon), summing to 48 s.", "r²SCAN relaxation (20 atoms, 3×3×3 k-mesh, 5 steps): 53 s on 4 vCPUs (Intel Xeon).", "r²SCAN single point with band energies, 2 runs (20 atoms, 3×3×3 k-mesh): 17 s (bands at 7 k-points) and 29 s (bands at 21 k-points) on 4 vCPUs (Intel Xeon).", "r²SCAN+SOC single point with band energies, 2 runs (20 atoms, 3×3×3 k-mesh): 10 s (bands at 8 k-points) and 25 s (with a search for the band edges over many further k-points) on 16 vCPUs (Intel Xeon).", "Together these used 20 vCPU-minutes."]}}